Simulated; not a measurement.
{"formula": "CsMgPdF5", "space_group": "Imma", "property": "relaxed structure and formation energy", "method": {"name": "r²SCAN", "program": "dft", "known_error": "On oxides and halides in our tests, it missed measured formation enthalpies by 0.07 eV per atom and volumes by 1% on average. Its competing phases and elements may have used any of our builds. Put on one zero, their energies agreed within 0.13 meV per atom in nine of ten, but about one magnetic run in fifty ended in another state."}, "notes": ["A learned potential took the relaxation's first steps, and DFT finished it. No distortion of lower symmetry was looked for, except any that an order of spins or orbitals brings, so the crystal may be unstable against one.", "The hull is built from a list of measured and predicted phases of these elements, in the same method. Most of those were relaxed by a learned potential and then loosely by DFT, which in a few left the potential's cell as it was.", "In our tests the cohesive energies of 22 transition metals missed by 0.4 eV per atom on average, and a compound carries its elements' errors in proportion.", "A label such as F1 counts that element's sites, in the structure's order.", "The formation energy is relative to bcc Cs, hcp Mg, fcc Pd (ferromagnetic in r²SCAN, unlike the real metal; the moments lower that metal by about 10 meV per Pd atom) and F₂ molecules.", "Our list of phases has no other structure of this formula, so none was compared.", "In our tests on compounds of Rh, Ir, Pd, Pt or Au with oxygen or a halogen, the gap in r²SCAN was typically 30 to 50% narrower than HSE06's, which may itself be too wide."], "structure": {"cell": {"a": 6.528, "b": 7.493, "c": 10.544}, "sites": [["Cs", "4e", 0, 0.25, 0.621], ["Mg", "4a", 0, 0, 0], ["Pd", "4c", 0.25, 0.25, 0.25], ["F", "4e", 0, 0.25, 0.9353], ["F", "16j", 0.2241, 0.0627, 0.1201]], "relaxed_in": "r²SCAN", "before_relaxation": {"source": "a calculated one, made by putting other elements into a structure from the Materials Project or the Crystallography Open Database and relaxing it with the learned potential PET-OMat", "space_group": "Imma", "cell": {"a": 6.673, "b": 7.57, "c": 10.725}, "sites": [["Cs", "4e", 0, 0.25, 0.6258], ["Mg", "4a", 0, 0, 0], ["Pd", "4c", 0.25, 0.25, 0.25], ["F", "4e", 0, 0.25, 0.9347], ["F", "16j", 0.2232, 0.0623, 0.121]]}}, "values": {"formation_energy_eV_per_atom": -2.77, "energy_above_hull_meV_per_atom": 7, "cohesive_energy_eV_per_atom": 4.13, "band_gap_eV": 1.26, "gap_is_direct": false, "least_direct_gap_eV": 1.28, "density_g_per_cm3": 4.62, "volume_Å3_per_atom": 16.12, "magnetic_order": "none", "dimensions_of_bonding": 3, "is_polar": false, "nearest_neighbours_Å": {"Pd–F": 1.97, "Mg–F": 1.99, "Cs–F": 2.96}, "neighbours": {"Cs": "11 F (4 at 2.96 and 7 at 3.31 to 3.42 Å) [4 more F at 3.88 Å]", "Mg": "6 F at 1.99 Å [MgF₆ octahedron, angles 85 to 95°]", "Pd": "4 F at 1.97 Å [PdF₄ square]", "F1": "2 Mg at 1.99 Å (140° apart) and 3 Cs (1 at 3.31 and 2 at 3.32 Å)", "F2": "1 Pd at 1.97 Å, 1 Mg at 1.99 Å and 2 Cs at 2.96 and 3.42 Å"}, "shortest_distances_of_other_pairs_Å": {"Pd–Pd": 3.26, "Mg–Pd": 3.62, "Mg–Mg": 3.75, "Cs–Mg": 3.97}, "lowest_mixture_of_other_formulas": [{"formula": "CsPdF3", "space_group": "Pm-3m", "share_of_atoms": 0.625, "formation_energy_eV_per_atom": -2.141, "structure_is_from": "the Materials Project"}, {"formula": "MgF2", "space_group": "P4_2/mnm", "share_of_atoms": 0.375, "formation_energy_eV_per_atom": -3.835, "structure_is_from": "the Materials Project"}], "energy_above_that_mixture_meV_per_atom": 7}, "notes_on_the_results": {"notes": ["Through its 6 F, Mg shares corners with 2 Mg (Mg–F–Mg 140°) and 4 Pd. Through its 4 F, Pd shares corners with 4 Mg. That count leaves out Cs.", "No moments survive from a start with parallel spins.", "The band gap is indirect, from Γ to the zone-boundary point k = (0, 0, 1). The least direct gap lies at Γ. Here k is in the reciprocal axes of the conventional cell."]}, "run_times": {"relaxation_and_ground_state": ["The learned potential PET-MAD, first guess at the structure, which DFT may not use (16 atoms): 26 s on 4 vCPUs (Intel Xeon).", "r²SCAN single point, 2 runs (16 atoms): 17 s (45 k-points, spin-polarised) and 23 s (144 k-points) on 4 vCPUs (Intel Xeon).", "r²SCAN relaxation (16 atoms, 45 k-points, 5 steps): 20 s on 4 vCPUs (Intel Xeon).", "r²SCAN single point with band energies (16 atoms, 45 k-points, bands at 65 k-points): 5 s on 16 vCPUs (AMD EPYC).", "r²SCAN single point with band energies (16 atoms, 45 k-points, bands at 20 k-points): 18 s on 4 vCPUs (Intel Xeon).", "Together these used 8.3 vCPU-minutes."]}}